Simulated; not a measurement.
{"formula": "NiSbSe", "space_group": "P2_13", "property": "Mössbauer parameters", "of": {"nucleus": "121Sb"}, "method": {"name": "r²SCAN", "program": "dft", "known_error": "In our tests its isomer shifts missed 16 measured ones by 0.5 mm/s on average, and its quadrupole couplings missed 83 measured ones of various elements, three of them Sb's, by 10% in the median."}, "notes": ["The parameters are for atoms at rest. Velocities are for the γ ray of 37.13 keV. The coupling is eQVzz, for the ground level's tabulated quadrupole moment Q of −543 mb (Stone, IAEA, INDC(NDS)-0833, 2021).", "The isomer shift is against InSb, from the density at the nucleus by a straight line that is fitted to the measured shifts of 16 sites. In our tests that line put InSb itself at +0.47 mm/s, and not at zero. How well it ranks similar crystals hasn't been tested.", "Spin–orbit coupling is left out, which can move the gradients at and beside Sb. In our tests it moved some heavy elements' by next to nothing, and Bi's in Bi₂Se₃ by over half."], "structure": {"cell": {"a": 6.101}, "sites": [["Ni", "4a", 0.2578, 0.2578, 0.2578], ["Sb", "4a", 0.6209, 0.6209, 0.6209], ["Se", "4a", 0.8737, 0.8737, 0.8737]], "relaxed_in": "r²SCAN", "starting_structure": "a measured one from the Crystallography Open Database"}, "values": {"sites": {"Sb": {"isomer_shift_mm_per_s": -2.34, "quadrupole_coupling_mm_per_s": -13.18, "Vzz_1e21_V_per_m2": 30.1, "asymmetry": 0, "Vzz_axis": "along ⟨111⟩ (towards a neighbouring Se)"}}}, "ground_state": {"method": "r²SCAN", "program": "dft", "energy_above_hull_meV_per_atom": 0, "magnetic_order": "none"}, "notes_on_the_results": {"notes": ["By Löwdin's projections, Sb's valence shell holds 1.80 s and 3.08 p electrons, of which the p orbital along the axis of Vzz holds 0.81 electrons, and the two across it 1.14 each on average. These counts move charge from anions to cations, so they compare only between sites with like neighbours, and to about 0.03 electron. In our tests such counts followed large changes of a gradient, but not always those of about 10%. In a few test crystals an s electron was worth about −19 mm/s of shift, and a p electron +1."]}, "run_times": {"this_property": ["r²SCAN single point with electric field gradients, 2 runs (12 atoms): 38 s (432 k-points) and 60 s (864 k-points) on 4 vCPUs (AMD EPYC).", "r²SCAN single point (12 atoms, 432 k-points): 50 s on 4 vCPUs (AMD EPYC).", "Together these used 9.9 vCPU-minutes."]}}